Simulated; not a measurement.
{"fragment": "SiC", "formula": "SiC", "face": "CoSi(100)", "about": "Part of a survey of atoms and small clusters of C, B, Si and P, some with N or O, which a precursor or co-reactant might leave in the thermal atomic layer deposition of CoSi on itself. The slab was cut from the crystal at rev-vdW-DF2's lattice (a = 4.419 Å), and is 7.5 Å thick, with its lowest 50% of atoms held and Co and Si outermost. In rev-vdW-DF2 it had the lowest surface energy, by only 1 to 3%, of 29 endings of 6 low-index faces that aren't polar, each in its smallest cell, at chemical potentials midway between those of the film's equilibria with its two neighbouring solids. In rev-vdW-DF2's tests of this slab with Cl, CO and an adatom, a finer k-mesh than the energies' moved an energy of adsorption by up to 0.008 eV (0.5%), a wider cell (where the site was the same) by 0.005 eV (0.3%), and more held layers by 0.01 eV (0.7%), where the percentages are of those energies' mean size. The clean slab has no moment in rev-vdW-DF2, but r²SCAN+rVV10 has a magnetic state that is 20 meV an atom lower, which isn't used.", "method": "Plane-wave PAW DFT. rev-vdW-DF2 made the structures and vibrations, from starts that learned potentials proposed, and r²SCAN+rVV10, optB88-vdW and RPBE are single points on those structures. optB88-vdW is close kin to rev-vdW-DF2, so their agreement shows little, and RPBE has no dispersion, so it binds large fragments too weakly. A star marks what is adsorbed. Each fragment is alone in its cell on a clean face, where a film that grows is crowded and rough. Energies are electronic, with no zero-point energy unless they say so. The slab is Co48Si48, with its lowest 48 atoms held, in a cell of 1.17 nm² by 22.5 Å, with a dipole correction. Its k-mesh is 2×2 shifted for structures and 3×3 for energies, which are extrapolated from a Gaussian smearing of 0.2 eV. Each energy had a search for lower electronic states. rev-vdW-DF2's also tested for a magnet, and the other methods have spin only where it found one. Free molecules and solids were relaxed in rev-vdW-DF2 too, in cells and meshes of their own, and each method has one cutoff for them and the slab. Atoms count as bonded within 1.22 times the sum of their covalent radii plus 0.1 Å, and hollows of different stacking aren't told apart. Wavenumbers are with the slab held still, so by the reduced mass the stretch of a bond to one of its atoms is too low, by up to about half where that atom is much the lighter.", "search": "The learned potential PET-MAD relaxed 40 starts, which were made by docking it at random sites. It then tried 16 changes to the lowest. Another learned potential relaxed 48 more starts. DFT relaxed 5 of the proposed structures.", "known_errors": ["Against 9 binding energies of H, O and small molecules on Ru, Rh and Ir, derived from measurements, the mean absolute error was 0.33 eV (29% of the mean size) in rev-vdW-DF2, 0.49 (43%) in r²SCAN+rVV10, 0.33 (29%) in optB88-vdW and 0.29 (25%) in RPBE. In rev-vdW-DF2, all of them were too strong. RPBE's error is mostly that of NH₃ and two alkanes, which it binds too weakly or not at all. In rev-vdW-DF2, 7 differences between them of over 0.2 eV (0.61 on average) were 25% off, and 100% had the right sign. So rev-vdW-DF2 missed our pass mark (0.2 eV and 25%, with differences under 50% off and 85% right in sign). Trends between faces are barely tested. No measured case had a halogen, a precursor or a large ligand, or was on Mo or a compound.", "No measured case had B, Si, P, a bare cluster or a C–C scission, and the error in an energy of formation grows with each atom.", "A random 75 early fragments were searched again, about three times as hard and from another seed. In rev-vdW-DF2 that found a state over 0.1 eV lower (3% of a mean formation energy) in 6 of them, by at most 0.8 eV. The larger ones among them had had about 50 to 65 starts on PET-MAD, where later ones have 112."], "formation_energy_eV": {"reaction": "CH4(g) + SiH4(g) → SiC* + 4 H2(g)", "rev-vdW-DF2": 1.62, "r²SCAN+rVV10": 1.78, "optB88-vdW": 1.74, "RPBE": 2.34, "range": "0.72 eV, 39% of their mean size (0.16 eV without RPBE)", "signs": "agree"}, "in_rev-vdW-DF2": {"bonded": "C to 2 Co and 2 Si; Si to 2 Co and 2 Si", "bonds_to_the_slab_Å": {"C1–Si(s)": [1.8, 1.95], "C1–Co(s)": [2.1, 2.22], "Si2–Co(s)": [2.25, 2.57], "Si2–Si(s)": [2.7, 2.75]}, "own_bonds_Å": {"C1–Si2": 1.86}, "bader_charge_e": -1.32, "bader_charges_e": {"C1": -2.22, "Si2": 0.9}, "work_function_eV": {"clean": 4.79, "with_it": 4.81}, "d_band_centre_of_the_bonded_atoms_when_clean_eV": -1.15, "largest_move_of_a_slab_atom_Å": 0.4, "wavenumbers_cm-1": "101 226 268 369 530 828", "poses_and_their_eV_above_it_on_the_structures_mesh": [["C to 2 Co and 2 Si; Si to 2 Co and 2 Si", 0.0], ["C to 2 Co and 1 Si; Si to 2 Co and 3 Si", 0.08], ["C to 2 Co and 2 Si; Si to 2 Co and 2 Si", 0.19], ["C to 2 Co and 1 Si; Si to 2 Co and 2 Si", 0.25], ["C to 1 Co and 2 Si; Si to 2 Co and 2 Si", 0.34]], "structure_Å": "C1 0.00 0.00 0.64; Si2 -1.11 -1.22 1.51; Co(s) -1.66 -0.28 -0.81; Si(s) 0.46 -1.29 -0.74; Si(s) -0.12 1.73 0.14; Co(s) 1.97 0.32 -0.01; Si(s) -3.27 -1.78 -0.01; Co(s) -1.12 -2.83 -0.05"}, "run_times": ["a search for a fragment's poses with the learned potential PET-MAD (98 atoms): 173 s on 16 vCPUs (AMD EPYC).", "relaxations with a learned potential, and not DFT (98 atoms): 7 s on one shared H100.", "rev-vdW-DF2 relaxation of a slab, 6 runs (96 to 98 atoms): 26 to 178 s each on 16 vCPUs (AMD EPYC, Intel Xeon).", "rev-vdW-DF2 single point on a slab, with a search for lower electronic states, 4 runs (96 to 98 atoms): 20 to 1,287 s each on 16 vCPUs (AMD EPYC, Intel Xeon).", "r²SCAN+rVV10 single point on a slab, with a search for lower electronic states, 2 runs (96 to 98 atoms): 140 to 308 s each on 16 vCPUs (AMD EPYC, Intel Xeon).", "optB88-vdW single point on a slab, with a search for lower electronic states, 2 runs (96 to 98 atoms): 38 to 46 s each on 16 vCPUs (AMD EPYC).", "RPBE single point on a slab, with a search for lower electronic states, 2 runs (96 to 98 atoms): 33 to 42 s each on 16 vCPUs (AMD EPYC).", "rev-vdW-DF2 force constants of an adsorbate by finite differences in the DFT code (98 atoms): 221 s on 16 vCPUs (AMD EPYC)."]}